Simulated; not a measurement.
{"material": "P6₃/mmc Li₃As(10-10) on Pnma GeSe(100)", "family": "junctions of semiconductors and insulators", "design": {"substrate": "GeSe", "film": "Li3As", "fit": 1}, "method": "One abrupt interface between two stoichiometric slabs in vacuum, at 0 K, with the film strained to the substrate. Indices are on the axes of each space group's standard setting. Each crystal was relaxed beforehand in r²SCAN+rVV10 in VASP. The learned potential PET-MAD ranked its faces and endings, and with D3 chose the arrangement, and but for magnetic metals and some other magnets set the film's thinning and inner displacements and each slab's far face, which DFT holds as they are. r²SCAN+rVV10 in our DFT code (PAW, 480 eV, dipole correction) relaxed up to 6 Å on each side of the interface, and the same atoms of each slab alone, for up to three pairs of endings. The values are those of the pair with the highest work of separation less the cost of its two cuts, which is the potential's less what the bare slabs gain in DFT. Band edges are those of the unstrained bulk crystals in HSE06, plus any spin–orbit shift from r²SCAN in VASP, lined up by the atoms' potentials in each slab's middle, and followed to the interface along any field there.", "check_against_measurements": {"summary": "The valence offsets were compared with published measurements on 103 pairs, whatever face was measured, and the conduction offsets on 40, many of them derived from measured gaps. They were 0.91 and 0.93 eV off (root mean square). Half of the valence offsets were within 0.38 eV, but 19 missed by over 1 eV, and the worst by 3.9 eV. Sorted afterwards, those with a face that is said to be made neutral by a partly filled plane, or with a warning of a field, did no better than predicting no change, and those with a gap of over 6 eV were about 1.2 eV off. The work and the dipole are unchecked. About a fifth of the library was added after this comparison: most of its magnets, ordered alloys and semimetals, every crystal of over 24 atoms, and those with Pr, Nd or a noble gas.", "properties": {"valence offset": {"bar": "missed, with a mean error in a change of 0.92 eV, against a bar of 0.35 and 1.76 for predicting no change", "least_change_taken_as_resolved": "0.95 eV"}, "conduction offset": {"bar": "missed, with a mean error in a change of 0.70 eV, against a bar of 0.35 and 1.42 for predicting no change", "least_change_taken_as_resolved": "0.95 eV"}}}, "warnings": ["Nothing tests how far the two crystals would react in time, or whether this interface could be grown. Other faces, endings or oxygen contents can give very different values."], "caution": "Some of these results are doubtful; see the notes after them.", "substrate": {"formula": "GeSe", "space_group": "Pnma", "lattice_lengths_A": [10.904, 3.785, 4.571], "face": "(100)", "cells_in_the_ending": 1, "outer_planes_before_relaxing": "GeSe, GeSe at 2.6 Å", "on_the_relaxed_bare_face": "each element's outermost atom lies at a depth of 0.0 Å for Ge and 0.2 Å for Se", "hse06_gap_eV": 1.33, "r2scan_rvv10_gap_without_spin_orbit_coupling_eV": 1.04, "spin_orbit_coupling_included": true, "bare_ionisation_energy_eV": 4.97, "bare_electron_affinity_eV": 3.64}, "film": {"formula": "Li3As", "space_group": "P6_3/mmc", "lattice_lengths_A": [4.345, 4.345, 7.748], "face": "(10-10)", "cells_in_the_ending": 1, "outer_planes_before_relaxing": "Li, Li₂As at 1.3 Å, Li₂As at 2.5 Å (the cut goes through a plane of Li₂, and leaves it partly filled, with Li)", "on_the_relaxed_bare_face": "each element's outermost atom lies at a depth of 0.0 Å for Li and 1.2 Å for As", "note": "The lattice lengths are the unstrained crystal's, and the bare levels the strained film's.", "hse06_gap_eV": 1.08, "r2scan_rvv10_gap_without_spin_orbit_coupling_eV": 0.99, "spin_orbit_coupling_included": true, "bare_ionisation_energy_eV": 3.35, "bare_electron_affinity_eV": 2.26}, "fit": "2 cells of Li₃As(10-10) on 4 of GeSe(100), with [1-21-3] along [021], in 69.2 Å² and 176 atoms; the film is strained by +3.4% and −0.6% in the plane and −0.2% along its normal", "values": {"valence_offset_eV": 0.19, "conduction_offset_eV": -0.06, "work_of_separation_J_per_m2": 0.61, "shortest_distance_across_A": 2.46, "interface_dipole_eV": -1.43, "alignment": "between types I and II, as the two conduction edges are nearly level"}, "standard_errors": {}, "definitions": {"valence_offset_eV": "The film's valence edge less the substrate's.", "conduction_offset_eV": "The film's conduction edge less the substrate's.", "work_of_separation_J_per_m2": "The energy to part the interface into two relaxed slabs, with the film still strained.", "shortest_distance_across_A": "The shortest distance between an atom of the substrate and one of the film.", "interface_dipole_eV": "How far joining raises the film's levels against the substrate's, from where a common vacuum level puts them."}, "search": ["the learned potential PET-MAD, with D3's dispersion, relaxed 32 placings, and has a work of separation of 0.74 J/m² for this one", "GeSe ends, before relaxing and in one cell of its face, in GeSe, GeSe at 2.6 Å", "Li₃As ends, before relaxing and in one cell of its face, in Li, Li₂As at 1.3 Å, Li₂As at 2.5 Å (the cut goes through a plane of Li₂, and leaves it partly filled, with Li)"], "other_endings": [], "bonding": "shortest distance across 2.46 Å (Li–Se, the film's atom first); contacts within 1.17 times their covalent radii and 0.7 Å of both atoms' shortest: Li–Se 7.2 per nm² at 2.46–2.82 Å, As–Ge 2.9 per nm² at 2.48–2.56 Å, Li–Ge 7.2 per nm² at 2.70–2.88 Å", "structure": {"cell_A": [[7.571, 4.571, 0.0], [-7.571, 4.571, 0.0], [0.0, 0.0, 64.0]], "symbols": "Ge Se Se Ge Ge Se Se Ge Ge Se Se Ge Ge Se Se Ge Ge Se Se Ge Ge Se Se Ge Ge Se Se Ge Ge Se Se Ge Ge Se Se Ge Ge Se Se Ge Ge Se Se Ge Ge Se Se Ge Ge Se Se Ge Ge Se Se Ge Ge Se Se Ge Ge Se Se Ge Ge Se Se Ge Ge Se Se Ge Ge Se Se Ge Ge Se Se Ge Li Li Li As Li Li As Li Li Li Li As Li Li As Li Li Li Li As Li Li As Li Li Li Li As Li Li As Li Li Li Li As Li Li As Li Li Li Li As Li Li As Li Li Li Li As Li Li As Li Li Li Li As Li Li As Li Li Li Li As Li Li As Li Li Li Li As Li Li As Li Li Li Li As Li Li As Li Li Li Li As Li Li As Li", "substrate_atoms": 80, "positions_from_the_learned_potential_A": [[-0.95, 7.39, 7.7], [4.73, 4.54, 7.91], [-0.95, 6.83, 10.17], [-2.84, 5.12, 10.39], [6.62, 4.04, 13.21], [-2.84, 6.91, 13.48], [-0.95, 4.62, 15.71], [-2.84, 6.33, 15.98], [-0.95, 7.39, 18.67], [4.73, 4.52, 18.93], [-0.95, 6.81, 21.16], [-2.84, 5.1, 21.43], [6.62, 4.04, 24.12], [-2.84, 6.91, 24.39], [-0.95, 4.62, 26.61], [-2.84, 6.33, 26.88], [-1.01, 7.72, 29.51], [4.71, 4.8, 29.73], [-1.05, 7.17, 32.11], [-2.69, 5.24, 32.48], [2.83, 2.82, 7.7], [0.94, 4.54, 7.91], [2.84, 2.26, 10.17], [-6.63, 5.12, 10.39], [2.84, 4.04, 13.21], [0.95, 2.34, 13.48], [-4.73, 4.62, 15.71], [0.95, 1.75, 15.98], [2.84, 2.82, 18.67], [0.95, 4.52, 18.93], [2.84, 2.23, 21.16], [-6.62, 5.1, 21.43], [2.84, 4.04, 24.12], [0.95, 2.34, 24.39], [-4.73, 4.62, 26.61], [0.95, 1.75, 26.88], [2.8, 3.31, 29.18], [1.0, 4.75, 30.04], [2.86, 2.24, 32.53], [0.91, 0.62, 32.3], [2.83, 7.39, 7.7], [-6.63, 4.54, 7.91], [2.84, 6.83, 10.17], [0.94, 5.12, 10.39], [-4.73, 4.04, 13.21], [0.95, 6.91, 13.48], [2.84, 4.62, 15.71], [0.95, 6.33, 15.98], [2.84, 7.39, 18.67], [-6.62, 4.52, 18.93], [2.84, 6.81, 21.16], [0.95, 5.1, 21.43], [-4.73, 4.04, 24.12], [0.95, 6.91, 24.39], [2.84, 4.62, 26.61], [0.95, 6.33, 26.88], [-4.71, 3.01, 29.86], [-6.6, 4.8, 29.87], [2.85, 7.35, 32.45], [0.9, 6.09, 33.33], [-0.95, 2.82, 7.7], [-2.84, 4.54, 7.91], [-0.95, 2.26, 10.17], [4.73, 5.12, 10.39], [-0.95, 4.04, 13.21], [-2.84, 2.34, 13.48], [6.62, 4.62, 15.71], [-2.84, 1.75, 15.98], [-0.95, 2.82, 18.67], [-2.84, 4.52, 18.93], [-0.95, 2.23, 21.16], [4.73, 5.1, 21.43], [-0.95, 4.04, 24.12], [-2.84, 2.34, 24.39], [6.62, 4.62, 26.61], [-2.84, 1.75, 26.88], [-0.85, 3.12, 29.76], [-2.82, 4.75, 29.98], [-0.99, 2.38, 32.34], [4.45, 5.29, 32.75], [0.75, 2.86, 56.3], [3.91, 3.91, 54.99], [-2.42, 1.82, 55.0], [2.64, 1.72, 55.08], [-2.42, 6.28, 53.84], [-3.66, 4.01, 53.84], [6.43, 4.0, 53.96], [2.64, 1.72, 52.6], [4.53, 5.15, 52.63], [2.02, 5.15, 51.38], [-4.32, 2.86, 51.39], [0.75, 2.86, 51.38], [3.26, 2.86, 50.14], [-5.55, 5.15, 50.14], [4.53, 5.15, 50.13], [0.75, 2.86, 48.9], [2.64, 6.29, 48.89], [3.91, 4.01, 47.64], [-2.42, 1.72, 47.64], [2.64, 1.72, 47.66], [-2.42, 6.29, 46.39], [-3.66, 4.01, 46.39], [6.43, 4.0, 46.37], [2.64, 1.72, 45.15], [4.53, 5.15, 45.13], [2.02, 5.15, 43.89], [-4.31, 2.86, 43.89], [0.75, 2.86, 43.91], [3.26, 2.86, 42.64], [-5.55, 5.15, 42.63], [4.53, 5.15, 42.62], [0.75, 2.86, 41.39], [2.64, 6.29, 41.38], [3.91, 4.01, 40.13], [-2.42, 1.72, 40.13], [2.64, 1.72, 40.15], [-2.42, 6.27, 38.85], [-3.71, 4.05, 38.89], [6.47, 4.0, 38.9], [2.59, 1.71, 37.54], [4.59, 5.18, 37.73], [2.13, 5.15, 36.31], [-4.25, 2.84, 36.38], [0.73, 2.98, 36.3], [3.41, 2.8, 35.08], [-5.18, 4.83, 34.73], [4.63, 5.12, 35.31], [6.69, 4.11, 34.03], [-3.04, 5.14, 56.3], [0.12, 6.2, 54.99], [-6.2, 4.1, 55.0], [-1.14, 4.0, 55.08], [1.37, 4.0, 53.84], [0.12, 1.73, 53.84], [2.64, 6.29, 53.96], [-1.15, 4.0, 52.6], [0.75, 7.43, 52.63], [-1.76, 7.43, 51.38], [-0.53, 0.58, 51.39], [-3.04, 5.15, 51.38], [-0.53, 5.14, 50.14], [-1.77, 2.86, 50.14], [0.75, 7.43, 50.13], [-3.04, 5.15, 48.9], [6.43, 4.01, 48.89], [0.13, 6.29, 47.64], [-6.2, 4.0, 47.64], [-1.15, 4.0, 47.66], [1.37, 4.0, 46.39], [0.13, 1.72, 46.39], [2.64, 6.29, 46.37], [-1.15, 4.01, 45.15], [0.75, 7.43, 45.13], [-1.77, 7.43, 43.89], [-0.53, 0.57, 43.89], [-3.04, 5.15, 43.91], [-0.53, 5.14, 42.64], [-1.77, 2.86, 42.63], [0.75, 7.43, 42.62], [-3.04, 5.15, 41.39], [6.43, 4.01, 41.38], [0.13, 6.29, 40.13], [-6.2, 4.0, 40.13], [-1.15, 4.0, 40.15], [1.33, 4.05, 38.8], [0.16, 1.74, 38.94], [2.7, 6.28, 38.91], [-1.29, 3.81, 37.63], [0.75, 7.3, 37.79], [-1.77, 7.5, 36.45], [-0.37, 0.63, 36.44], [-3.04, 5.15, 36.35], [-0.58, 5.24, 35.59], [-1.72, 2.8, 34.95], [0.78, 7.42, 35.42], [0.93, 3.43, 33.7]], "relaxed_positions_A": [[-0.95, 7.39, 7.7], [4.73, 4.54, 7.91], [-0.95, 6.83, 10.17], [-2.84, 5.12, 10.39], [6.62, 4.04, 13.21], [-2.84, 6.91, 13.48], [-0.95, 4.62, 15.71], [-2.84, 6.33, 15.98], [-0.95, 7.39, 18.67], [4.73, 4.52, 18.93], [-0.95, 6.81, 21.16], [-2.84, 5.1, 21.43], [6.62, 4.04, 24.12], [-2.84, 6.91, 24.39], [-0.95, 4.62, 26.61], [-2.84, 6.33, 26.88], [-1.01, 7.69, 29.46], [4.7, 4.78, 29.7], [-1.06, 7.14, 32.08], [-2.69, 5.19, 32.44], [2.83, 2.82, 7.7], [0.94, 4.54, 7.91], [2.84, 2.26, 10.17], [-6.63, 5.12, 10.39], [2.84, 4.04, 13.21], [0.95, 2.34, 13.48], [-4.73, 4.62, 15.71], [0.95, 1.75, 15.98], [2.84, 2.82, 18.67], [0.95, 4.52, 18.93], [2.84, 2.23, 21.16], [-6.62, 5.1, 21.43], [2.84, 4.04, 24.12], [0.95, 2.34, 24.39], [-4.73, 4.62, 26.61], [0.95, 1.75, 26.88], [2.81, 3.29, 29.12], [1.0, 4.7, 30.01], [2.84, 2.17, 32.49], [0.89, 0.57, 32.26], [2.83, 7.39, 7.7], [-6.63, 4.54, 7.91], [2.84, 6.83, 10.17], [0.94, 5.12, 10.39], [-4.73, 4.04, 13.21], [0.95, 6.91, 13.48], [2.84, 4.62, 15.71], [0.95, 6.33, 15.98], [2.84, 7.39, 18.67], [-6.62, 4.52, 18.93], [2.84, 6.81, 21.16], [0.95, 5.1, 21.43], [-4.73, 4.04, 24.12], [0.95, 6.91, 24.39], [2.84, 4.62, 26.61], [0.95, 6.33, 26.88], [-4.72, 2.96, 29.82], [-6.61, 4.76, 29.81], [2.84, 7.36, 32.41], [0.89, 6.08, 33.32], [-0.95, 2.82, 7.7], [-2.84, 4.54, 7.91], [-0.95, 2.26, 10.17], [4.73, 5.12, 10.39], [-0.95, 4.04, 13.21], [-2.84, 2.34, 13.48], [6.62, 4.62, 15.71], [-2.84, 1.75, 15.98], [-0.95, 2.82, 18.67], [-2.84, 4.52, 18.93], [-0.95, 2.23, 21.16], [4.73, 5.1, 21.43], [-0.95, 4.04, 24.12], [-2.84, 2.34, 24.39], [6.62, 4.62, 26.61], [-2.84, 1.75, 26.88], [-0.87, 3.07, 29.69], [-2.83, 4.72, 29.94], [-1.01, 2.34, 32.28], [4.42, 5.3, 32.72], [0.76, 2.85, 56.33], [3.92, 3.9, 55.01], [-2.41, 1.8, 55.02], [2.65, 1.71, 55.1], [-2.41, 6.27, 53.87], [-3.65, 4.0, 53.86], [6.44, 3.99, 53.99], [2.65, 1.71, 52.62], [4.54, 5.14, 52.65], [2.03, 5.14, 51.41], [-4.31, 2.85, 51.41], [0.76, 2.85, 51.4], [3.27, 2.85, 50.17], [-5.54, 5.14, 50.17], [4.54, 5.13, 50.15], [0.75, 2.85, 48.93], [2.65, 6.28, 48.91], [3.92, 3.99, 47.67], [-2.41, 1.71, 47.67], [2.65, 1.71, 47.69], [-2.41, 6.28, 46.42], [-3.65, 4.0, 46.42], [6.43, 3.99, 46.4], [2.65, 1.71, 45.17], [4.54, 5.14, 45.16], [2.03, 5.14, 43.91], [-4.3, 2.85, 43.91], [0.75, 2.85, 43.93], [3.27, 2.85, 42.66], [-5.54, 5.14, 42.66], [4.54, 5.13, 42.64], [0.75, 2.85, 41.42], [2.65, 6.28, 41.4], [3.92, 3.99, 40.16], [-2.41, 1.71, 40.16], [2.65, 1.71, 40.18], [-2.41, 6.27, 38.85], [-3.69, 4.03, 38.93], [6.47, 4.0, 38.9], [2.58, 1.66, 37.53], [4.59, 5.16, 37.73], [2.13, 5.16, 36.29], [-4.23, 2.83, 36.41], [0.74, 2.98, 36.29], [3.37, 2.8, 35.07], [-5.08, 4.77, 34.61], [4.64, 5.15, 35.27], [6.67, 4.1, 33.99], [-3.03, 5.13, 56.33], [0.13, 6.18, 55.01], [-6.19, 4.09, 55.02], [-1.14, 3.99, 55.1], [1.37, 3.98, 53.87], [0.13, 1.71, 53.86], [2.65, 6.28, 53.99], [-1.14, 3.99, 52.62], [0.76, 7.42, 52.65], [-1.76, 7.42, 51.41], [-0.52, 0.56, 51.41], [-3.03, 5.13, 51.4], [-0.52, 5.13, 50.17], [-1.76, 2.85, 50.17], [0.76, 7.42, 50.15], [-3.03, 5.14, 48.93], [6.43, 3.99, 48.91], [0.13, 6.28, 47.67], [-6.2, 3.99, 47.67], [-1.14, 3.99, 47.69], [1.38, 3.99, 46.42], [0.13, 1.71, 46.42], [2.65, 6.28, 46.4], [-1.14, 3.99, 45.17], [0.76, 7.42, 45.16], [-1.76, 7.42, 43.91], [-0.52, 0.56, 43.91], [-3.03, 5.14, 43.93], [-0.52, 5.13, 42.66], [-1.76, 2.85, 42.66], [0.76, 7.42, 42.64], [-3.03, 5.14, 41.42], [6.43, 3.99, 41.4], [0.13, 6.28, 40.16], [-6.2, 3.99, 40.16], [-1.14, 3.99, 40.18], [1.34, 4.05, 38.8], [0.17, 1.72, 38.98], [2.7, 6.28, 38.92], [-1.27, 3.8, 37.65], [0.76, 7.32, 37.77], [-1.76, 7.51, 36.44], [-0.37, 0.65, 36.42], [-3.01, 5.15, 36.34], [-0.54, 5.24, 35.6], [-1.75, 2.86, 34.94], [0.8, 7.45, 35.38], [0.91, 3.39, 33.67]], "largest_force_eV_per_A": 0.025}, "notes_on_the_results": {"warnings": ["Li₃As's bare levels, and so the dipole, are those of its partly filled plane, and may be far from a real surface's. So may the line-up, where the crystals hardly bond.", "The joined cell has rearranged, moving an atom of Ge in GeSe by 1.4 Å and an atom of Li in Li₃As by 3.4 Å, and another search could end elsewhere.", "The calculated cell of GeSe differs in shape from its measured one by over 5%, so the fit and the strains may not be the real crystal's."]}, "run_times": ["structure search with the learned potential PET-MAD and D3 (176 atoms): 330 s on 16 vCPUs (AMD EPYC).", "r²SCAN+rVV10 potentials and edges of a bulk crystal in our DFT code, 2 runs (8 atoms): 4 to 7 s each on 16 vCPUs (AMD EPYC).", "HSE06 band edges of a bulk crystal in our DFT code, 2 runs (8 atoms): 6 to 10 s each on 16 vCPUs (AMD EPYC).", "r²SCAN+rVV10 relaxation of a slab in our DFT code, 3 runs (80 to 176 atoms): 52 to 700 s each on 16 vCPUs (AMD EPYC).", "r²SCAN+rVV10 single point of a slab in our DFT code, 3 runs (80 to 176 atoms): 85 to 492 s each on 16 vCPUs (AMD EPYC)."]}